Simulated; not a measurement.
{"material": "GaN with Gd on 33.3% of the cation sites, as a (0001) film at -2% biaxial strain", "series": ["GaN with 16 X on cation sites, in a cell of 48 formula units, as a film at -2% strain: the element X changes", "GaN with n Gd on cation sites, in a cell of 48 formula units, as a film at -2% strain: the number n changes", "GaN with 16 Gd on cation sites, in a cell of 48 formula units, as a film: the strain changes"], "method": "Plane-wave PAW DFT in our DFT code, with static nuclei, in a neutral periodic cell of 48 formula units, Ga32Gd16N48. Structures were searched with the learned potential PET-MAD, which also proposed the steps, and relaxed on r²SCAN+rVV10's forces at the k-point (¼, ¼, ¼). Values in r²SCAN, PBEsol and LDA are each relaxed again in that functional, on its own lattice, and HSE06's are single points on the r²SCAN+rVV10 structures. Energies, gaps and charges are taken on four k-points that include Γ, after a search for lower electronic states, which also tries spin in the main method, and in the others if the gap is narrow. A gap is between the last filled and the first empty level there, a defect's included. The smooth cutoff is centred at 570 eV, or 510 eV in HSE06. The film is a bulk cell with no surfaces, whose plane is held at this strain from the same composition's stress-free wurtzite phase (positive is tensile). Its height is free. The cations are in one fixed quasi-random arrangement. The 4f shell of Gd is held in the core. Coordinations are Hoppe's effective ones, with their weighted bond lengths. The layered structure is the wurtzite's own cell, relaxed with each column's mean buckling held at zero, so it needn't be a minimum. Two cells' levels are lined up by the mean electrostatic potential at their N atoms. There is no vibrational, surface or interface energy.", "known_errors": ["The checks against measurements give mean differences, for r²SCAN+rVV10 unless another method is named. Our marks were set beforehand. A value's is in brackets, and changes between compositions or stresses have to be within 50% of their size, with 80% going the right way.", "The lattice constant a, against AlScN and GaScN films: 0.8% off on 13 values (mark 1%); the changes are 31% off; 9 of 9 go the right way. This met our marks.", "The ratio c/a, against AlScN, AlBN, GaScN and ZnMgO films: 0.9% off on 20 values (mark 1.5%); the changes are 33% off; 12 of 12 go the right way. This met our marks.", "The HSE06 gap, against AlScN, AlBN, AlYN and ZnMgO films: 12% off on 13 values (mark 10%); the changes are 39% off; 7 of 8 go the right way. This missed our marks.", "The dopant's share past which rock salt is lower than wurtzite, against where it first appears in films: 33% off on 4 values (mark 25%). This missed our marks. It's 49% against 35 to 40% in AlScN, 37% against 58% in ZnMgO, and 19% against 30% in AlCrN.", "Other dopants weren't checked, nor the effects of vacancies or strain.", "VASP's r²SCAN+rVV10 differs by 1% on 7 energies (of 339 meV per formula unit on average).", "In undoped crystals, on 33 energies (of 350 meV per formula unit on average), the differences from the RPA are 3% for r²SCAN+rVV10, 5% for r²SCAN, 9% for PBEsol, 6% for LDA and 4% for HSE06.", "A doped cell's stress-free phases are searched twice, the second time harder. So a lower form may remain.", "Another quasi-random arrangement of the dopants changed 36 energies between phases by 5% on average, and 27 meV per formula unit at most."], "energy_over_the_wurtzite_phase_meV_per_formula_unit": {"layered hexagonal (held flat)": {"r²SCAN+rVV10": 407.5, "r²SCAN": 387.4, "PBEsol": 384.8, "LDA": 408.9, "HSE06": 391.0, "methods_agree_on_the_sign": "yes"}}, "lowest_of_these": {"r²SCAN+rVV10": "wurtzite", "r²SCAN": "wurtzite", "PBEsol": "wurtzite", "LDA": "wurtzite", "HSE06": "wurtzite"}, "changes": {"from": "GaN with Gd on 33.3% of the cation sites, as a (0001) film at 0% biaxial strain", "the layered hexagonal (held flat) phase's energy over the wurtzite phase's, in meV per formula unit": {"r²SCAN+rVV10": 53.4, "r²SCAN": 43.0, "PBEsol": 53.9, "LDA": 59.0, "HSE06": 37.9, "methods_agree_on_the_sign": "yes"}, "the wurtzite phase's gap, in eV": {"r²SCAN+rVV10": 0.05, "r²SCAN": 0.06, "PBEsol": 0.05, "LDA": 0.04, "HSE06": 0.04, "methods_agree_on_the_sign": "yes"}, "the wurtzite phase's last filled and first empty levels, in eV": {"HSE06": [0.02, 0.07]}}, "phases": {"wurtzite": {"search": "PET-MAD relaxed 17 starts, of which 17 kept this phase, and r²SCAN+rVV10 refined 1.", "r²SCAN+rVV10": {"a_A": 3.336, "c_A": 5.465, "c_over_a": 1.638, "mean_u": 0.378, "least_and_most_buckling_of_a_column_A": [0.39, 0.84], "volume_per_cation_site_A3": 26.34, "by_element": {"Ga": {"coordination": 4.0, "bond_A": 1.962, "bader_charge_e": 1.62}, "Gd": {"coordination": 4.0, "bond_A": 2.25, "bader_charge_e": 1.87}, "N": {"coordination": 3.5, "bond_A": 2.008, "bader_charge_e": -1.7}}, "mean_stress_in_the_plane_GPa": -4.6}, "r²SCAN": {"a_A": 3.345, "c_A": 5.479}, "PBEsol": {"a_A": 3.337, "c_A": 5.46}, "LDA": {"a_A": 3.306, "c_A": 5.412}, "gap_eV": {"r²SCAN+rVV10": 2.14, "r²SCAN": 2.16, "PBEsol": 1.72, "LDA": 1.86, "HSE06": 2.94}}, "layered hexagonal (held flat)": {"r²SCAN+rVV10": {"a_A": 3.336, "c_A": 5.824, "c_over_a": 1.746, "mean_u": 0.5, "least_and_most_buckling_of_a_column_A": [0.0, 0.0], "volume_per_cation_site_A3": 28.07, "by_element": {"Ga": {"coordination": 3.2, "bond_A": 1.883, "bader_charge_e": 1.58}, "Gd": {"coordination": 4.0, "bond_A": 2.257, "bader_charge_e": 1.91}, "N": {"coordination": 2.7, "bond_A": 1.924, "bader_charge_e": -1.69}}, "mean_stress_in_the_plane_GPa": -8.5}, "r²SCAN": {"a_A": 3.345, "c_A": 5.883}, "PBEsol": {"a_A": 3.337, "c_A": 5.803}, "LDA": {"a_A": 3.306, "c_A": 5.736}, "gap_eV": {"r²SCAN+rVV10": 1.35, "r²SCAN": 1.36, "PBEsol": 1.01, "LDA": 1.11, "HSE06": 2.09}, "last_filled_and_first_empty_levels'_shifts_from_the_wurtzite_phase_eV": {"HSE06": [0.53, -0.32]}}}, "r²SCAN+rVV10_structure_of_the_wurtzite_phase": {"cell_A": [[10.008, 0.0, 0.0], [0.0, 11.557, 0.0], [0.0, 0.0, 10.931]], "fractional_positions": {"Ga": "0.9985 0.0152 0.9916; 0.1683 0.2413 0.9979; 0.9982 0.1568 0.2430; 0.9942 0.0127 0.5016; 0.1486 0.2573 0.5015; 0.9922 0.1710 0.7472; 0.1624 0.4130 0.7504; 0.9925 0.6716 0.2682; 0.1585 0.9297 0.2639; 0.9890 0.4964 0.5168; 0.9907 0.6689 0.7439; 0.1558 0.9188 0.7487; 0.3339 0.1708 0.2621; 0.5091 0.4067 0.2562; 0.5182 0.2509 0.4905; 0.3300 0.4937 0.0118; 0.4963 0.7455 0.9924; 0.5201 0.9234 0.2593; 0.5177 0.7496 0.5046; 0.5085 0.9094 0.7378; 0.8290 0.2446 0.9863; 0.6773 0.1584 0.2623; 0.6828 0.9951 0.4992; 0.8346 0.2485 0.5052; 0.6750 0.1604 0.7353; 0.8307 0.4127 0.7434; 0.6499 0.5000 0.9935; 0.8461 0.9210 0.2587; 0.6835 0.5026 0.5065; 0.8321 0.7522 0.5101; 0.6719 0.6693 0.7385; 0.8413 0.9236 0.7406", "Gd": "0.1533 0.4038 0.2462; 0.9877 0.4876 0.9796; 0.1284 0.7614 0.0223; 0.1605 0.7568 0.4908; 0.3344 0.9893 0.0171; 0.5087 0.2563 0.0166; 0.3496 0.0086 0.4801; 0.3257 0.1598 0.7416; 0.5141 0.4125 0.7479; 0.3477 0.6723 0.2319; 0.3401 0.4895 0.4918; 0.3337 0.6740 0.7688; 0.6699 0.0000 0.9978; 0.8236 0.4088 0.2558; 0.8096 0.7542 0.9865; 0.6758 0.6743 0.2565", "N": "0.0020 0.9998 0.1807; 0.1669 0.2193 0.1775; 0.9925 0.1711 0.4303; 0.1378 0.4162 0.4487; 0.9999 0.0103 0.6828; 0.1404 0.2582 0.6804; 0.9993 0.1763 0.9310; 0.1845 0.4012 0.9381; 0.9884 0.5242 0.1830; 0.1531 0.7632 0.2358; 0.9740 0.6528 0.4464; 0.1483 0.9430 0.4363; 0.9971 0.4993 0.7029; 0.1460 0.7575 0.7016; 0.9813 0.6642 0.9175; 0.1497 0.9331 0.9275; 0.3427 0.0015 0.2348; 0.5095 0.2392 0.2225; 0.3289 0.2056 0.4409; 0.5397 0.4102 0.4343; 0.3318 0.9718 0.6874; 0.5173 0.2321 0.6671; 0.3303 0.1661 0.9461; 0.4863 0.4307 0.9467; 0.3469 0.4765 0.1968; 0.5206 0.7831 0.1634; 0.3594 0.6764 0.4408; 0.5374 0.9033 0.4340; 0.3190 0.4935 0.6953; 0.5195 0.7523 0.6791; 0.3220 0.6634 0.9880; 0.5018 0.8948 0.9139; 0.6813 0.0019 0.2084; 0.8348 0.2292 0.1713; 0.6784 0.1601 0.4418; 0.8360 0.4109 0.4625; 0.6735 0.9970 0.6820; 0.8331 0.2489 0.6849; 0.6752 0.1711 0.9125; 0.7947 0.4024 0.9242; 0.6479 0.4963 0.1721; 0.8577 0.7665 0.1910; 0.6769 0.6647 0.4595; 0.8447 0.9155 0.4431; 0.6909 0.5122 0.6813; 0.8337 0.7580 0.6917; 0.6340 0.6510 0.9169; 0.8530 0.9319 0.9178"}}, "run_times": ["one phase's search with PET-MAD, and its r²SCAN+rVV10 relaxations in our DFT code, 2 runs (96 atoms): 214 to 396 s each on 4 vCPUs (AMD EPYC).", "one phase's r²SCAN+rVV10 relaxations in our DFT code as a clamped film, with starts and steps from PET-MAD (96 atoms): 114 s on 8 vCPUs (Intel Xeon).", "one route's r²SCAN+rVV10 relaxations and elastic bands in our DFT code, with starts and steps from PET-MAD (96 atoms): 2,205 s on 8 vCPUs (AMD EPYC 9755).", "r²SCAN+rVV10 single points in our DFT code, with a search for lower electronic states and Bader charges (96 atoms): 1,014 s on 8 vCPUs (AMD EPYC 9755).", "the phases, bands and saddle relaxed again in r²SCAN, in our DFT code, with steps from PET-MAD (96 atoms): 1,433 s on 8 vCPUs (AMD EPYC 9755).", "r²SCAN single points in our DFT code, with a search for lower electronic states (96 atoms): 381 s on 8 vCPUs (Intel Xeon 6975P-C).", "the phases, bands and saddle relaxed again in PBEsol, in our DFT code, with steps from PET-MAD (96 atoms): 641 s on 8 vCPUs (AMD EPYC 9755).", "PBEsol single points in our DFT code, with a search for lower electronic states (96 atoms): 206 s on 8 vCPUs (AMD EPYC 9755).", "the phases, bands and saddle relaxed again in LDA, in our DFT code, with steps from PET-MAD (96 atoms): 761 s on 8 vCPUs (AMD EPYC 9755).", "LDA single points in our DFT code, with a search for lower electronic states (96 atoms): 205 s on 8 vCPUs (AMD EPYC 9755).", "HSE06 single points in our DFT code, with a search for lower electronic states (96 atoms): 75 s on one H100."]}